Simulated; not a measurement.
{"step": "CH2NH* → CH2* + NH*", "face": "θ-CuAl₂(101)", "about": "Part of a network of reactions for the thermal atomic layer deposition of CuAl2 on itself. The slab was cut from the crystal at rev-vdW-DF2's lattice (a = 6.044, c = 4.870 Å), and is 6.3 Å thick, with its lowest 42% of atoms held and Al and Cu outermost. In rev-vdW-DF2 its surface energy is 20% above that of the lowest face that was tried, (001), at chemical potentials midway between those of the film's equilibria with its two neighbouring solids. In rev-vdW-DF2's tests of this slab with Cl, CO and an adatom, a finer k-mesh than the energies' moved an energy of adsorption by up to 0.03 eV (2.5%), a wider cell (where the site was the same) by 0.01 eV (1.1%), and more held layers by 0.11 eV (10.4%), where the percentages are of those energies' mean size. By rev-vdW-DF2's static energies this ending would take up more Al even at the film's Al-poor limit, so a lone fragment here binds to a face that would probably be partly covered. The film is taken to be this form of the crystal, though it may grow in another, or be amorphous.", "method": "Plane-wave PAW DFT in our DFT code. rev-vdW-DF2 made the structures and vibrations, from starts that learned potentials proposed, and r²SCAN+rVV10, optB88-vdW and RPBE are single points on those structures. optB88-vdW is close kin to rev-vdW-DF2, so their agreement shows little, and RPBE has no dispersion, so it binds large fragments too weakly. A star marks what is adsorbed. Each fragment is alone in its cell on a clean face, where a film that grows is crowded and rough. Energies are electronic, with no zero-point energy unless they say so. The slab is Al48Cu24, with its lowest 30 atoms held, in a cell of 1.41 nm² by 22.5 Å, with a dipole correction. Its k-mesh is 2×2 shifted for structures and 3×3 shifted for energies, which are extrapolated from a Gaussian smearing of 0.2 eV. Each energy had a search for lower electronic states. rev-vdW-DF2's also tested for a magnet, and the other methods have spin only where it found one. Wavenumbers are with the slab held still, so by the reduced mass the stretch of a bond to one of its atoms is too low, by up to about half where that atom is much the lighter. Reactants and products are each at their lowest found, and apart, from runs that aren't among those timed here. Free molecules and solids were relaxed in rev-vdW-DF2 too, in cells and meshes of their own, and each method has one cutoff for them and the slab. Atoms count as bonded within 1.22 times the sum of their covalent radii plus 0.1 Å, and hollows of different stacking aren't told apart.", "search": "The learned potential PET-MAD began 18 scans and 40 guesses with the bonds half made, and refined the lowest, which it also tried at 24 other places. Another learned potential climbed from 32 copies of the lowest tops. DFT tried 3 of the lowest paths, and a lower one may exist. Moves between sites and conformers are taken to be faster than the step. One calculator jumped between all these structures, which is the likely cause of any warning on its trajectory's energy.", "known_errors": ["Against 15 barriers of small molecules on Ru, Rh, Ir and NiAl, derived from measurements (three are those of functionals that match molecular beams, one of them RPBE), the mean absolute error was 0.41 eV (46% of the mean size) in rev-vdW-DF2, 0.50 (55%) in r²SCAN+rVV10, 0.35 (39%) in optB88-vdW and 0.16 (18%) in RPBE. On average rev-vdW-DF2 put the 7 from the gas 0.56 eV (77%) too low, the 5 splittings on the surface 0.29 eV (31%) too low and the 3 recombinations 0.28 eV (22%) too high. In rev-vdW-DF2, 29 differences between them of over 0.2 eV (0.87 on average) were 58% off, and 86% had the right sign. So rev-vdW-DF2 missed our pass mark (0.2 eV and 25%, with differences under 50% off and 85% right in sign). RPBE met it. Trends between faces are barely tested. No measured case had a halogen, a precursor or a large ligand, or was on Mo or a silicide.", "A random 162 steps were searched again on PET-MAD alone, about three times as hard and from another seed. In rev-vdW-DF2 its top was over 0.1 eV lower (about 14% of a typical barrier) in 24, and that much higher in 11. Only 10 of the lower ones were converged saddles that lead to the products, and those were at most 0.5 eV lower.", "As a test of the program alone, VASP made r²SCAN+rVV10 single points on the same structures for 1099 steps of smaller fragments without spin. Its barriers differed from our DFT code's by a mean 0.004 eV (0.6% of their mean size), and by at most 0.03."], "outcome": "The top is a saddle that was converged on DFT's forces, with a negative curvature along its mode. DFT relaxations from its two sides gave the structures before and after it. Those could stop at 0.05 eV/Å, so either may be a shelf and no true minimum.", "top_above_the_reactants_eV": {"rev-vdW-DF2": 1.33, "r²SCAN+rVV10": 1.28, "optB88-vdW": 1.35, "RPBE": 1.34, "range": "0.07 eV, 5% of their mean size (0.07 eV without RPBE)"}, "top_above_the_free_molecule_eV": {"rev-vdW-DF2": -0.34, "r²SCAN+rVV10": -0.6, "optB88-vdW": -0.36, "RPBE": 0.39, "range": "0.99 eV, 234% of their mean size (0.26 eV without RPBE)", "signs": "differ, but only by RPBE's"}, "reaction_energy_eV": {"rev-vdW-DF2": -0.33, "r²SCAN+rVV10": -0.4, "optB88-vdW": -0.37, "RPBE": -0.33, "range": "0.07 eV, 20% of their mean size (0.07 eV without RPBE)", "signs": "agree"}, "rates": {"about": "By transition-state theory, at kT/h over the highest in free energy of the top and the two sides, with no tunnelling, diffusion or count of equivalent paths. Where two fragments meet, a constant is per site, and is to be multiplied by both coverages. The adsorbate's atoms vibrate harmonically on a rigid slab, with imaginary modes and those under 50 cm⁻¹ raised to that, which understates the entropy of what is loosely bound.", "°C": [200, 300, 400], "forward": {"rev-vdW-DF2_zero_point_change_to_the_top_eV": -0.11, "rev-vdW-DF2_prefactor_over_the_top_at_300_°C_per_s": "1.4e+13", "log10_rate_constant_per_s": {"rev-vdW-DF2": [0.1, 2.4, 4.1], "r²SCAN+rVV10": [0.6, 2.9, 4.5], "optB88-vdW": [-0.2, 2.3, 3.9], "RPBE": [-0.1, 2.3, 4.0], "range": [0.8, 0.6, 0.6], "range_without_RPBE": [0.8, 0.6, 0.6]}}, "backward": {"rev-vdW-DF2_zero_point_change_to_the_top_eV": 0.0, "rev-vdW-DF2_prefactor_over_the_top_at_300_°C_per_s": "1.0e+13", "log10_rate_constant_per_s": {"rev-vdW-DF2": [-4.7, -1.6, 0.6], "r²SCAN+rVV10": [-4.9, -1.8, 0.5], "optB88-vdW": [-5.3, -2.1, 0.2], "RPBE": [-4.8, -1.7, 0.5], "range": [0.6, 0.5, 0.4], "range_without_RPBE": [0.6, 0.5, 0.4]}}, "from_the_gas": {"about": "Of an ideal gas that is trapped at every collision, and then either leaves or takes this step, on 15 sites a nm².", "collisions_per_site_and_s_at_10_Pa": [15000.0, 14000.0, 13000.0], "log10_chance_per_collision": {"rev-vdW-DF2": [-0.8, -1.3, -1.7], "r²SCAN+rVV10": [0.0, 0.0, -0.2], "optB88-vdW": [-0.6, -1.2, -1.5], "RPBE": [-8.5, -7.7, -7.1], "range": [8.5, 7.7, 6.9], "range_without_RPBE": [0.8, 1.3, 1.5]}}}, "in_rev-vdW-DF2": {"apart": {"CH2NH*": "C to 1 Al; N to 1 Al and 1 Cu", "CH2*": "C to 2 Al and 1 Cu", "NH*": "N to 2 Al and 1 Cu"}, "along_the_path": {"before": {"eV_against_the_top_on_the_structures_mesh": -1.35, "parting_C1–N4_Å": 1.49, "bonded": "C to 1 Al; N to 1 Al and 1 Cu"}, "top": {"eV_against_the_top_on_the_structures_mesh": 0.0, "parting_C1–N4_Å": 2.01, "bonded": "C to 1 Al and 1 Cu; N to 2 Al and 1 Cu"}, "after": {"eV_against_the_top_on_the_structures_mesh": -1.08, "parting_C1–N4_Å": 3.07, "bonded": "C to 1 Al and 1 Cu; N to 2 Al and 1 Cu"}}, "at_the_top": {"bonds_to_the_slab_Å": {"C1–Al(s)": [2.06], "C1–Cu(s)": [2.12], "N4–Al(s)": [1.95, 2.07], "N4–Cu(s)": [2.1]}, "own_bonds_Å": {"C1–H2": 1.1, "C1–H3": 1.1, "N4–H5": 1.03}, "bader_charge_e": -1.72, "bader_charges_e": {"C1": -0.66, "H2": 0.04, "H3": 0.05, "N4": -1.52, "H5": 0.37}, "work_function_eV": {"clean": 4.6, "with_it": 4.25}, "d_band_centre_of_the_bonded_atoms_when_clean_eV": -3.3, "largest_move_of_a_slab_atom_Å": 0.32, "wavenumbers_cm-1": "453i 173 233 364 409 438 548 749 847 875 976 1324 2947 3042 3340", "structure_Å": "C1 0.00 0.00 1.31; H2 0.63 0.84 1.64; H3 -0.33 -0.57 2.19; N4 1.67 -0.95 0.73; H5 2.04 -0.93 1.69; Cu(s) -0.09 -1.34 -0.33; Al(s) -1.23 0.91 -0.06; Al(s) 2.28 0.31 -0.62; Al(s) 1.86 -2.88 -0.01"}}, "notes": ["No barrier was sought between the gas and its adsorbed state."], "run_times": ["a search for a fragment's poses with the learned potential PET-MAD (77 atoms): 235 s on 16 vCPUs (Intel Xeon).", "a search for a step's saddles with the learned potential PET-MAD (77 atoms): 453 s on 16 vCPUs (AMD EPYC).", "rev-vdW-DF2 search for a saddle and its ends in our DFT code, with the learned potential PET-MAD choosing the steps (77 atoms): 477 s on 16 vCPUs (AMD EPYC).", "rev-vdW-DF2 relaxation of a slab in our DFT code (72 atoms): 53 s on 16 vCPUs (Intel Xeon).", "rev-vdW-DF2 single point on a slab in our DFT code, with a search for lower electronic states, 3 runs (72 to 77 atoms): 18 to 276 s each on 16 vCPUs (AMD EPYC, Intel Xeon).", "r²SCAN+rVV10 single point on a slab in our DFT code, with a search for lower electronic states, 2 runs (72 to 77 atoms): 119 to 152 s each on 16 vCPUs (AMD EPYC, Intel Xeon).", "optB88-vdW single point on a slab in our DFT code, with a search for lower electronic states, 2 runs (72 to 77 atoms): 28 to 38 s each on 16 vCPUs (AMD EPYC).", "RPBE single point on a slab in our DFT code, with a search for lower electronic states, 2 runs (72 to 77 atoms): 21 to 29 s each on 16 vCPUs (AMD EPYC).", "searches for saddles and their ends with a learned potential, and not DFT (77 atoms): 14 s on one shared H100.", "rev-vdW-DF2 force constants of an adsorbate by finite differences in our DFT code (77 atoms): 417 s on 16 vCPUs (AMD EPYC)."]}